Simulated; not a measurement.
{"formula": "InBr2Cl", "space_group": "Cm", "property": "spin–orbit splittings at the band edges", "method": {"name": "r²SCAN with spin–orbit coupling", "program": "dft", "known_error": "In our tests on 11 semiconductors with no atom heavier than tellurium, r²SCAN's split-off energies were typically 5% under the measured ones (in Carrier and Wei, arXiv:cond-mat/0403409), while its gaps are usually too narrow, and its spin splittings have had only one test against measurement (Sakano et al., arXiv:1205.3005)."}, "notes": ["The bands, and so the gap, were made self-consistent with spin–orbit coupling, with no atom moved.", "Coordinates of k are in the reciprocal axes of the conventional cell.", "The remaining notes are on the crystal's structure and ground state.", "The gap of a halide in r²SCAN+rVV10 is typically 25 to 35% too narrow, by our tests."], "structure": {"cell": {"a": 6.583, "b": 11.584, "c": 6.551, "beta": 109.05}, "sites": [["In", "4b", 0, 0.1668, 0], ["Br", "2a", 0.23, 0, 0.255], ["Br", "2a", 0.7609, 0, 0.7503], ["Br", "4b", 0.2525, 0.1705, 0.7513], ["Cl", "4b", 0.2577, 0.3175, 0.2326]], "relaxed_in": "r²SCAN+rVV10", "starting_structure": "a calculated one from the Alexandria database"}, "values": {"r²SCAN_gap_without_the_coupling_eV": 3.28, "r²SCAN_gap_with_the_coupling_eV": 3.16, "valence_top_at": "zone-boundary point k = (0, 0, 0.5)", "conduction_bottom_at": "Γ", "valence_spin_splitting_meV": 0, "valence_spin_splitting_coefficient_α_eV_Å": "under 0.05", "conduction_spin_splitting_meV": 0, "conduction_spin_splitting_coefficient_α_eV_Å": 0.13}, "ground_state": {"method": "r²SCAN+rVV10", "program": "dft", "energy_above_hull_meV_per_atom": 3, "magnetic_order": "none"}, "notes_on_the_results": {"notes": ["Without the coupling, neither edge is a threefold level that lies clear of the other bands, so no split-off energy is given.", "Spins at the valence edge: the band's two branches lie within 1 meV of each other. Near the zone-boundary point k = (0, 0, 0.5) they have no splitting that is linear in k, or one with a coefficient under 0.05 eV Å. The fit gives about 0.017, which is too small to be resolved here.", "Spins at the conduction edge: the band's two branches lie within 1 meV of each other. Near Γ they part by 2αk, with a linear coefficient α of 0.13 eV Å across [0 0 1] and next to nothing along it. The spins circle round the point at right angles to k, in Rashba's pattern. Their component along any one axis makes up at most 57% of their squared length, with each direction of k weighted by its splitting squared. Rashba's pattern makes up 98% of the spins' squared length, with the same weights."]}, "run_times": {"this_property": ["r²SCAN single point, 2 runs (8 atoms): 13 s (36 k-points) and 50 s (192 k-points) on 4 vCPUs (Intel Xeon).", "r²SCAN single point with band energies, 2 runs (8 atoms, 36 k-points): 24 s (bands at 22 k-points) and 27 s (bands at 97 k-points) on 4 vCPUs (Intel Xeon).", "r²SCAN+SOC single point with band energies (8 atoms, 36 k-points, with a search for the band edges over many further k-points): 49 s on 16 vCPUs (Intel Xeon).", "Together these used 21 vCPU-minutes."]}}